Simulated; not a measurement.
{"formula": "SrTiO3", "space_group": "P6_3/mmc", "property": "refractive index and optical absorption", "method": {"name": "r²SCAN by independent particles, moved to HSE06's gap, without excitons, local fields, phonons or spin–orbit coupling", "program": "dft", "known_error": "In our tests on 54 crystals with direct gaps over 1.2 eV, it missed the refractive index measured below the gap by 3% on average, while Abbe numbers were about a quarter too high, and absorption near the edge was often only half the measured."}, "notes": ["The onsets share the error of HSE06's gap. In our tests on 25 oxides of early transition metals to which it gave 2 to 4 eV, HSE06 missed the measured gap, mostly an edge of absorption, by 0.4 eV on average, and was usually too wide.", "The remaining notes are on the crystal's structure and ground state.", "The gap in r²SCAN is typically 20 to 30% too narrow, by our tests."], "caution": "The crystal's structure or ground state is in some doubt; see the notes after the results.", "values": {"refractive_index_at_long_wavelengths": 2.17, "electronic_permittivity": 4.71, "refractive_index_at_589_nm": 2.25, "refractive_index_at_589_nm_by_polarisation": {"across c": 2.24, "along c": 2.26}, "birefringence_at_long_wavelengths": 0.019, "birefringence_at_589_nm": 0.02, "abbe_number": 20, "onset_of_direct_absorption_at_1_per_μm_eV": 3.84, "onset_above_band_gap_eV": 0.5, "onset_of_direct_absorption_at_10_per_μm_eV": 4.41, "direct_absorption_at_589_nm_per_μm": 0, "efficiency_of_an_ideal_solar_cell_0.5_μm_thick_by_direct_absorption_percent": 0.4}, "measured": ["Measured on SrTiO3 (cubic perovskite, Pm-3m): electronic permittivity 5.1 (single crystal, ellipsometry).", "Measured on SrTiO3 (perovskite, Pm-3m): electronic permittivity 5.2.", "Measured on SrTiO3 (Pm-3m): electronic permittivity 5.8 (powder, infrared reflectivity fit).", "Measured on SrTiO3 (cubic, Pm-3m): refractive index 2.409 (at 589 nm, synthetic).", "Measured on SrTiO3 (Pm-3m): refractive index 2.49 (average index).", "Measured on SrTiO3 (cubic perovskite, Pm-3m): refractive index 2.38 (single crystal, n0).", "Measured on SrTiO3 (Pm-3m): refractive index 2.4254 (at 560 nm, 293 K).", "Measured on SrTiO3 (cubic, Pm-3m): refractive index 2.38 (at 656.3 nm).", "Measured on SrTiO3 (phase not stated): refractive index 2.38 (4.2 to 300 K).", "Measured on SrTiO3 (Pm-3m): refractive index 2.41 (visible light).", "Measured on SrTiO3 (Pm-3m): refractive index 2.49.", "Measured on SrTiO3 (phase not stated): size of the birefringence 0.0024 (single crystal, fully 18O-substituted, approximate low-temperature maximum, under 1.40 kV/cm along [110], rotating analyzer)."], "structure": {"cell": {"a": 5.576, "c": 13.743}, "sites": [["Sr", "2b", 0, 0, 0.25], ["Sr", "4f", "1/3", "2/3", 0.1037], ["Ti", "2a", 0, 0, 0], ["Ti", "4f", "1/3", "2/3", 0.6532], ["O", "6h", 0.5112, 0.0224, 0.25], ["O", "12k", 0.1644, 0.3288, 0.582]], "relaxed_in": "r²SCAN", "starting_structure": "a calculated one from the Materials Project"}, "ground_state": {"method": "r²SCAN", "program": "dft", "energy_above_hull_meV_per_atom": 47, "magnetic_order": "none"}, "notes_on_the_results": {"notes": ["Every transition is moved up by 1.09 eV, which makes the least direct gap 3.33 eV, as in HSE06. That is also its band gap.", "The transition across r²SCAN's least direct gap, at Γ, is forbidden or nearly so: its Kane energy 2|p|²/m is under 0.01 eV. The first transition at that point whose mean Kane energy is 1 eV or more lies 1.13 eV higher.", "Direct absorption that is under 1 per μm, but can still matter in a thick piece, begins at the least direct gap of 3.33 eV.", "The polarisations' onsets lie close together: their spread, from where one reaches 1 per μm to where all do, is 0.02 eV.", "Up to 10 eV, the mean ε₂, smoothed, has peaks of 4.3 at 4.8 eV, 5.8 at 5.8 eV, 5.1 at 6.7 eV and 5.5 at 9.6 eV.", "The remaining notes are on the crystal's structure and ground state.", "The crystal lies 47 meV per atom above another structure of this formula, one from the Materials Project in space group I4/mcm."]}, "run_times": {"this_property": ["HSE06 single point (30 atoms, 32 k-points): 31 s on 16 vCPUs (AMD EPYC).", "r²SCAN single point with independent-particle optics, 2 runs (30 atoms, 50 k-points): 23 s (1 k-point for the optics, 102 empty bands) and 16 min (143 empty bands) on 4 vCPUs (AMD EPYC).", "Together these used 72 vCPU-minutes."]}}